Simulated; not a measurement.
{"subject": "InP with Cr on 3.12% of the In sites (6.1×10²⁰ cm⁻³)", "series": ["Dopants on 3.12% of the In sites of InP (6.1×10²⁰ cm⁻³)", "Cr on In in InP"], "host": {"name": "InP", "space_group": "F-43m", "conventional_vectors_ang": {"a": [5.886, 0.0, 0.0], "b": [0.0, 5.886, 0.0], "c": [0.0, 0.0, 5.886]}, "about": "Its lattice was relaxed beforehand in our DFT code, with r²SCAN+rVV10.", "conduction_edge_at": "Γ", "valence_edge_at": "Γ"}, "cell": {"about": "One neutral dopant in a periodic cell with the undoped lattice, so the dopants form an ordered array, all of them substitutional, with no pairs, clusters or compensating defects. It doesn't show whether so much can be dissolved, or how much of it would be active in a real sample. In particular, one neutral dopant can't form a negative DX centre by taking another's electron.", "formula": "In31P32Cr", "nearest_dopants_apart_ang": 11.8, "vectors_ang": [[11.771, 0.0, 0.0], [0.0, 11.771, 0.0], [0.0, 0.0, 11.771]]}, "structure": {"method": "r²SCAN in VASP 6.6.1 (our patched build), on a k-mesh of 3×3×3, through Γ, with our own optimiser. PBEsol first relaxed 7 starts with no symmetry in a cell of 64 atoms: the dopant on its site, with its neighbours moved out or in, with a bond broken in either of two ways, and shaken. r²SCAN then relaxed the lowest few there, each with the symmetry that it nearly had, and the best once more with no symmetry and a bond stretched. That search was repeated in a cell of 32 atoms, where free electrons cost more, and its best form, if new, was tried too. A form with less symmetry is taken only if it's lower by about 0.03 eV. In r²SCAN, a dopant whose valence differs from the replaced atom's began with a moment, and unless one is given lost it, or was lower without it. A hybrid's own relaxation, which wasn't run, might trap a carrier that this leaves free.", "known_error": "The search can miss a lower form for a dopant with two or more spare electrons. ", "site": "In site, beside 4 P", "point_group": "3m", "keeps_the_site's_symmetry": false, "dopant's_move_ang": 0.07, "bonds_ang": ["P 2.385", "P 2.385", "P 2.385", "P 2.400"], "moment_bohr_magnetons": 3.0, "the_replaced_atom's_bonds_ang": ["P 2.549", "P 2.549", "P 2.549", "P 2.549"], "atoms_near_the_dopant_ang": ["Cr 0.000 0.000 0.000", "P 1.276 1.425 1.425", "P -1.425 1.425 -1.276", "P -1.425 -1.276 1.425", "P 1.386 -1.386 -1.386", "In -0.045 2.938 -2.850", "In -0.045 -2.850 2.938", "In 2.850 0.045 2.938", "In 2.850 2.938 0.045", "In -2.938 0.045 -2.850", "In -2.938 -2.850 0.045", "In -0.017 -2.896 -2.896", "In 2.896 0.017 -2.896", "In 2.896 -2.896 0.017", "In -0.056 2.968 2.968", "In -2.968 0.056 2.968", "In -2.968 2.968 0.056"], "other_forms": [{"energy_over_it_eV": 0.06, "site": "In site, beside 4 P", "point_group": "-43m", "keeps_the_site's_symmetry": true, "dopant's_move_ang": 0.0, "bonds_ang": ["P 2.393", "P 2.393", "P 2.393", "P 2.393"], "moment_bohr_magnetons": 3.0}], "notes": ["Another site or form lies close, and the other methods might prefer it."]}, "lattice_strain": {"method": "r²SCAN in VASP 6.6.1 (our patched build): the doped cell's stress, less the undoped cell's and corrected for the plane waves' cutoff and the forces left on its atoms, over the host's stiffness. This is the strain that would free the cell, to first order, averaged over the dopant's orientations. It includes the free carriers' own effect. The bands below are at the undoped lattice, and the gap's further change is the undoped host's under this strain, in r²SCAN.", "known_error": "Against measured lattices, for 17 dopants in Si, Ge, diamond, GaAs, GaSb and two oxides, the median error in the strain over the dopants' density was 0.25 Å³, or 9%, with every sign right, which passed our check. In those oxides, Nb's in SrTiO₃ was 1% too large, and Sn's in In₂O₃ 37% too small. It has no layered host.", "mean_linear_strain_percent": -0.239, "linear_strain_over_the_dopants'_density_ang3": -3.89, "gap's_further_change_eV": 0.042}, "bands": {"method": "Each method is a self-consistent run in VASP 6.6.1 (our patched build) on the structure above, with a Gaussian smearing of 0.08 eV and no spin–orbit coupling. Our own script unfolds its orbitals by projecting them on the host's Bloch states. A doped cell's band edge is where most of the weight of the host's edge state has gone, so the dopant's own states may lie in the gap beyond it. Where the dopant splits degenerate states, an edge or valley is the mean of those that fold onto one k-point of the cell. Changes are from the same cell with no dopant, and an edge's own shift is against the mean potential at the cores of the host's atoms beyond the dopant's neighbours. A share on an atom is that of the weight within all the atoms' spheres. Carriers count as free where over half of their orbital (or 35%, if that gives a whole number of them) lies on the host's few states nearest the edge, or nearly all on its nearest dozen, and the edge itself holds some. Two filled orbitals that share one such state evenly count as one. The plane waves reach 430 eV, with the PAW files Cr_sv_GW, In_d_GW and P_GW. The structure and its strain were calculated with Cr_pv. The array folds host states near the conduction edge onto each other, and the dopant's self-consistent potential mixes them. The scattering potential is the root-mean-square matrix element between those that first become nearly level, about 0.90 eV from the edge and 0.93 Å⁻¹ apart, times the cell's volume. Where a second band is nearly level at the same wavevector, the mean includes the element with it too, which may be zero by symmetry. In the Born approximation the rate of scattering between them goes as its square. It isn't a mobility, and says nothing of scattering between other states. It's left out where the dopant mixes them strongly with further levels. Levels are from the doped cell's valence edge, and their ranges are over the k-points that were run. The dopant's own are the states with over a quarter of their weight on it, within the energies that were looked at. For these levels, an edge that isn't well defined is taken as the undoped cell's, aligned by the potential at the cores, or, in a cell with no free carriers or partly filled band, as its lowest empty level, if that is higher.", "known_error": "Which of a dopant's carriers are bound, and its own levels, weren't checked against measurements, and one dopant in a cell can't be a mixture of charge states. Mo on 6.25% of In₂O₃'s In sites has no free electrons here in HSE06, though measured Mo-doped films have 2 to 5×10²⁰ cm⁻³. In our tests on F in ZnO and Al in Si, a cutoff of 620 eV with finer grids moved the meta-GGAs' change of gap, Fermi level and mass by at most 1%. For Al in 54 atoms of Si, a finer k-mesh moved HSE06's by 3%, 1% and under 1%. The array's shape matters. For 147 dopants in two shapes of cell, scaled to one concentration, r²SCAN's change of gap differed by a median of 0.012 eV (28% of it), and for one in ten by over 0.04 eV, or more than its own size. ", "r²SCAN, a meta-GGA": {"k_mesh": "3×3×3, through Γ", "spin": "It was started with a moment, and the array's moments are all parallel. An edge's level is the two spins' mean.", "outcome": "It gives no free carriers.", "moment_bohr_magnetons": {"cell": 3.0, "in_the_dopant's_sphere": 2.77, "in_its_neighbours'": -0.25}, "conduction_edge": {"shift_eV": 0.057, "weight_kept_percent": 98, "on_the_dopant_percent": 0.1, "minority_spin_over_majority_eV": 0.01}, "valence_edge": {"note": "It isn't well defined, since the dopant spreads its weight over levels that lie well apart.", "split_in_the_majority_spin_between": [{"shift_eV": -0.307, "weight_percent": 15}, {"shift_eV": -0.177, "weight_percent": 47}, {"shift_eV": 0.494, "weight_percent": 17}, {"shift_eV": 0.922, "weight_percent": 18}]}, "gap_between_the_cell's_filled_and_empty_bands_at_the_k_points_run_eV": 0.169, "impurity_bands_in_the_gap": [{"spin": "majority", "mean_eV": 0.3, "range_eV": [0.14, 0.49], "filled_percent": 100, "on_the_dopant_percent": 45, "on_its_neighbours_percent": 20, "can_hold_electrons": 1}, {"spin": "majority", "mean_eV": 0.79, "range_eV": [0.66, 0.92], "filled_percent": 0, "on_the_dopant_percent": 56, "on_its_neighbours_percent": 16, "can_hold_electrons": 2}], "dopant's_own_levels": [{"shell": "d", "lies": "in the valence band", "spin": "majority", "mean_eV": -0.73, "range_eV": [-0.81, -0.6], "filled_percent": 100, "on_the_dopant_percent": 35}, {"shell": "d", "lies": "in the gap", "spin": "majority", "mean_eV": 0.3, "range_eV": [0.21, 0.49], "filled_percent": 100, "on_the_dopant_percent": 45}, {"shell": "d", "lies": "in the gap", "spin": "majority", "mean_eV": 0.79, "range_eV": [0.7, 0.92], "filled_percent": 0, "on_the_dopant_percent": 56}, {"shell": "d", "lies": "in the conduction band", "spin": "minority", "mean_eV": 2.08, "range_eV": [1.71, 3.01], "filled_percent": 0, "on_the_dopant_percent": 48}], "energies_looked_at_eV": [-1.2, 3.1]}, "TASK, a meta-GGA made for band gaps": {"k_mesh": "3×3×3, through Γ", "spin": "It was started with a moment, and the array's moments are all parallel. An edge's level is the two spins' mean.", "outcome": "It gives no free carriers.", "moment_bohr_magnetons": {"cell": 3.0, "in_the_dopant's_sphere": 3.06, "in_its_neighbours'": -0.44}, "conduction_edge": {"shift_eV": 0.05, "weight_kept_percent": 97, "on_the_dopant_percent": 0.1, "minority_spin_over_majority_eV": 0.014}, "valence_edge": {"note": "It isn't well defined, since the dopant spreads its weight over levels that lie well apart.", "split_in_the_majority_spin_between": [{"shift_eV": -0.329, "weight_percent": 15}, {"shift_eV": -0.207, "weight_percent": 44}, {"shift_eV": 0.542, "weight_percent": 17}, {"shift_eV": 0.882, "weight_percent": 21}]}, "gap_between_the_cell's_filled_and_empty_bands_at_the_k_points_run_eV": 0.096, "conduction_band_at_the_level_that_one_electron_for_each_dopant_would_reach": {"slope_over_the_undoped_band's": 0.9, "at_each_pair_of_k_points": [0.86, 0.97, 0.85], "with_only_the_seven_nearest_put_down_to_the_array": 0.89, "with_the_array's_own_slowing": 0.87, "weight_kept_percent": 91, "on_the_dopant_percent": 6.6, "mostly_in_its_shell": "d", "on_the_replaced_atom_when_undoped_percent": 1.7}, "scattering_potential_for_electrons_eV_ang3": 70.0, "impurity_bands_in_the_gap": [{"spin": "majority", "mean_eV": 0.35, "range_eV": [0.21, 0.54], "filled_percent": 99, "on_the_dopant_percent": 46, "on_its_neighbours_percent": 21, "can_hold_electrons": 1}, {"spin": "majority", "mean_eV": 0.75, "range_eV": [0.64, 0.88], "filled_percent": 1, "on_the_dopant_percent": 54, "on_its_neighbours_percent": 20, "can_hold_electrons": 2}], "dopant's_own_levels": [{"shell": "d", "lies": "in the valence band", "spin": "majority", "mean_eV": -0.74, "range_eV": [-0.9, -0.59], "filled_percent": 100, "on_the_dopant_percent": 34}, {"shell": "d", "lies": "in the gap", "spin": "majority", "mean_eV": 0.35, "range_eV": [0.27, 0.54], "filled_percent": 99, "on_the_dopant_percent": 46}, {"shell": "d", "lies": "in the gap", "spin": "majority", "mean_eV": 0.75, "range_eV": [0.67, 0.88], "filled_percent": 1, "on_the_dopant_percent": 54}, {"shell": "d", "lies": "in the conduction band", "spin": "minority", "mean_eV": 2.81, "range_eV": [2.58, 3.06], "filled_percent": 0, "on_the_dopant_percent": 37}], "energies_looked_at_eV": [-1.2, 3.7]}, "LAK, a meta-GGA made for gaps and bonding": {"k_mesh": "3×3×3, through Γ", "spin": "It was started with a moment, and the array's moments are all parallel. An edge's level is the two spins' mean.", "outcome": "It gives no free carriers.", "moment_bohr_magnetons": {"cell": 3.0, "in_the_dopant's_sphere": 2.75, "in_its_neighbours'": -0.24}, "conduction_edge": {"shift_eV": 0.049, "weight_kept_percent": 98, "on_the_dopant_percent": 0.1, "minority_spin_over_majority_eV": 0.009}, "valence_edge": {"note": "It isn't well defined, since the dopant spreads its weight over levels that lie well apart.", "split_in_the_majority_spin_between": [{"shift_eV": -0.309, "weight_percent": 15}, {"shift_eV": -0.145, "weight_percent": 51}, {"shift_eV": 0.461, "weight_percent": 18}, {"shift_eV": 1.121, "weight_percent": 14}]}, "gap_between_the_cell's_filled_and_empty_bands_at_the_k_points_run_eV": 0.45, "impurity_bands_in_the_gap": [{"spin": "majority", "mean_eV": 0.29, "range_eV": [0.14, 0.46], "filled_percent": 100, "on_the_dopant_percent": 42, "on_its_neighbours_percent": 22, "can_hold_electrons": 1}, {"spin": "majority", "mean_eV": 1.01, "range_eV": [0.91, 1.12], "filled_percent": 0, "on_the_dopant_percent": 62, "on_its_neighbours_percent": 15, "can_hold_electrons": 2}], "dopant's_own_levels": [{"shell": "d", "lies": "in the gap", "spin": "majority", "mean_eV": 0.28, "range_eV": [0.2, 0.46], "filled_percent": 100, "on_the_dopant_percent": 43}, {"shell": "d", "lies": "in the gap", "spin": "majority", "mean_eV": 1.01, "range_eV": [0.95, 1.12], "filled_percent": 0, "on_the_dopant_percent": 62}, {"shell": "d", "lies": "in the conduction band", "spin": "minority", "mean_eV": 2.29, "range_eV": [2.04, 2.99], "filled_percent": 0, "on_the_dopant_percent": 56}], "energies_looked_at_eV": [-1.1, 3.5]}, "no_result": {"HSE06": "It wasn't run in this cell."}, "agreement": "The methods agree on the number of free carriers."}, "run_times": ["PBEsol relaxation of a doped cell in VASP, 7 runs (64 atoms): 263 to 1,511 s each on 16 vCPUs (AMD EPYC, Intel Xeon).", "r²SCAN relaxation of a doped cell in VASP, 8 runs (32 to 64 atoms): 338 to 6,789 s each on 32 vCPUs (AMD EPYC, Intel Xeon).", "PBEsol relaxation of a doped cell in VASP, 7 runs (32 atoms): 176 to 397 s each on 8 vCPUs (AMD EPYC, Intel Xeon).", "r²SCAN relaxation of a doped cell in VASP, 2 runs (32 atoms): 922 to 988 s each on 16 vCPUs (Intel Xeon).", "r²SCAN bands of the doped cell in VASP (64 atoms): 2,052 s on 32 vCPUs (AMD EPYC).", "r²SCAN bands of the undoped cell in VASP (64 atoms): 728 s on 32 vCPUs (AMD EPYC).", "TASK bands of the doped cell in VASP (64 atoms): 2,157 s on 32 vCPUs (Intel Xeon).", "TASK bands of the undoped cell in VASP (64 atoms): 919 s on 32 vCPUs (Intel Xeon).", "LAK bands of the doped cell in VASP (64 atoms): 1,841 s on 32 vCPUs (AMD EPYC).", "LAK bands of the undoped cell in VASP (64 atoms): 964 s on 32 vCPUs (AMD EPYC).", "r²SCAN stress of the doped cell in VASP (64 atoms): 3,296 s on 32 vCPUs (AMD EPYC).", "r²SCAN stress of the undoped cell in VASP (64 atoms): 558 s on 32 vCPUs (AMD EPYC)."]}